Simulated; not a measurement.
{"formula": "NiRh2Ir3", "space_group": "C2/c", "property": "orbital make-up of the electronic states", "method": {"name": "r²SCAN, with Löwdin's projections of the states", "program": "our DFT code", "known_error": "In our tests on 61 crystals, our DFT code and VASP agreed within 0.05 eV on a centre and 1 point on a share nine times in ten, but another choice of orbitals often changes a share by 10 to 60% of itself, and typically moves a centre by 0.1 eV, or by 0.3 for an early metal's d and 0.7 for a metal's p."}, "notes": ["Our DFT code projects the states on free atoms' orbitals, made orthogonal by Löwdin's method, and our own script averages over energy, so counts and shares are approximate.", "A shell's centre is the mean energy of the middle 80% of its filled states, over all its element's atoms, and its marks are the means around their 10% and 90% points. Its count includes its share of the bonds, so a formally empty shell has one too.", "Energies are from the Fermi level, and states are counted down to −12 eV. A shell may have gaps between its marks, so its centre is a mean and needn't be a level. Weight in a distant band can pull a mark far out, and the centre too.", "Densities of states are of both spins, and are converged to about 5%, except beside narrow peaks and in dips. Those at the Fermi level are averaged over about 0.1 eV, so beside a steep edge they take in its tail.", "The rest of the states lies in shells that aren't named, such as most elements' outer s, or in no orbital, as between the atoms. Most metals' empty p shells aren't projected on, so their neighbours' counts and shares take in part of that weight.", "These states are calculated without spin–orbit coupling, which would split Ir 5d.", "The remaining notes are on the crystal's structure and ground state.", "r²SCAN can give a metal moments that are too large, or that the real one lacks, and can choose the wrong order."], "caution": "The crystal's structure or ground state is in some doubt; see the notes after the results.", "values": {"filled_shells": {"Ni 3d": {"electrons_per_atom": 8.7, "centre_eV": -2.09, "lower_mark_eV": -4.1, "upper_mark_eV": -0.6}, "Rh 4d": {"electrons_per_atom": 8.2, "centre_eV": -3.24, "lower_mark_eV": -6.0, "upper_mark_eV": -0.7}, "Ir 5d": {"electrons_per_atom": 7.8, "centre_eV": -3.79, "lower_mark_eV": -6.5, "upper_mark_eV": -0.8}}, "states_at_the_fermi_level_per_eV_per_atom": 1.16, "mean_states_per_eV_per_atom_in_ranges_from_the_fermi_level": {"−1.5 to 0 eV": 1.24, "−0.3 to 0 eV": 1.19, "0 to 0.3 eV": 1.12, "0 to 1.5 eV": 0.97}, "shares_at_the_fermi_level_percent": {"Ir 5d": 43, "Rh 4d": 34, "Ni 3d": 18, "the rest": 5}, "states_at_the_fermi_level_per_eV_per_atom_of_its_element": {"Ni 3d": 1.27, "Rh 4d": 1.17, "Ir 5d": 0.99}}, "structure": {"cell": {"a": 13.111, "b": 5.349, "c": 4.641, "beta": 90.07}, "sites": [["Ni", "4e", 0, 0.1206, 0.25], ["Rh", "8f", 0.1648, 0.1243, 0.9174], ["Ir", "4e", 0, 0.6201, 0.25], ["Ir", "8f", 0.1652, 0.374, 0.4189]], "relaxed_in": "r²SCAN", "starting_structure": "a calculated one from the Alexandria database"}, "ground_state": {"method": "r²SCAN", "program": "our DFT code", "energy_above_hull_meV_per_atom": 38, "magnetic_order": "ferromagnetic", "kind_of_order_is_decided_in_this_method": false}, "notes_on_the_results": {"notes": ["Within 1.5 eV of the Fermi level the density of states, per eV and atom and averaged over about 0.1 eV, is highest (1.46) at the lower end of that range. Within 1.5 eV of the Fermi level it is lowest (0.40) at the upper end of that range.", "The remaining notes are on the crystal's structure and ground state.", "The magnetic order is undecided, since the lowest states are too close to rank with confidence."]}, "run_times": {"this_property": ["Our DFT code, r²SCAN single point with density of states (12 atoms, 392 k-points, 2,366-point k-mesh for the density of states, spin-polarised): 2.8 min on 16 vCPUs (AMD EPYC)."]}}